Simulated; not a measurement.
{"formula": "LiBaNdS3", "space_group": "Pnma", "property": "relaxed structure and formation energy", "method": {"name": "r²SCAN+rVV10", "program": "our DFT code"}, "notes": ["The hull is built from a list of measured and predicted phases of these elements, in the same method. Most of those were relaxed by a learned potential and then loosely by DFT, which in a few left the potential's cell as it was.", "A label such as S1 counts that element's sites, in the structure's order.", "Our list of phases has no other structure of this formula, so none was compared.", "Nd is calculated as trivalent, with its 4f electrons held in the core, so their moment and levels are left out. Its PAW file is pslibrary's, regenerated with an added f projector that was set by agreement with VASP.", "Holding 4f in the core leaves false steps in formation energy from one lanthanide to the next. The energy above the hull mostly cancels these steps. A frozen 4f shell overstates the lanthanides' contraction. In our r²SCAN tests against measured cells, insulators' volumes were typically 2% too large with Pr or Nd and 1 to 2% too small with Dy to Tm, against 0.5% too large with Y, La or Lu.", "The gap in r²SCAN+rVV10 is usually too narrow, but the 4f levels that are left out, above all Pr's and Tb's, can really lie inside a wide gap, and make the real one narrower still."], "structure": {"cell": {"a": 10.694, "b": 4.163, "c": 13.387}, "sites": [["Li", "4c", 0.2355, 0.25, 0.2221], ["Ba", "4c", 0.2781, 0.25, 0.4962], ["Nd", "4c", 0.0134, 0.25, 0.7363], ["S", "4c", 0.0487, 0.25, 0.1239], ["S", "4c", 0.2587, 0.25, 0.8188], ["S", "4c", 0.4084, 0.25, 0.1091]], "relaxed_in": "r²SCAN+rVV10", "before_relaxation": {"source": "a calculated one from the Open Quantum Materials Database", "space_group": "Pnma", "cell": {"a": 10.654, "b": 4.181, "c": 13.592}, "sites": [["Li", "4c", 0.2464, 0.25, 0.222], ["Ba", "4c", 0.2544, 0.25, 0.4962], ["Nd", "4c", 0.0033, 0.25, 0.7486], ["S", "4c", 0.064, 0.25, 0.1183], ["S", "4c", 0.2528, 0.25, 0.8194], ["S", "4c", 0.4275, 0.25, 0.1172]]}}, "values": {"formation_energy_eV_per_atom": -2.231, "energy_above_hull_meV_per_atom": 0, "band_gap_eV": 2.15, "gap_is_direct": true, "least_direct_gap_eV": 2.15, "density_g_per_cm3": 4.29, "volume_Å3_per_atom": 24.83, "magnetic_order_without_4f_moments": "none", "dimensions_of_bonding": 3, "is_polar": false, "nearest_neighbours_Å": {"Li–S": 2.39, "Nd–S": 2.82, "Ba–S": 3.18}, "neighbours": {"Li": "4 S (2 at 2.39 and 2 at 2.45 Å) [LiS₄ tetrahedron, angles 107 to 116°]", "Ba": "7 S at 3.18 to 3.31 Å", "Nd": "6 S (3 at 2.82, 1 at 2.85 and 2 at 2.88 Å) [NdS₆ octahedron, angles 86 to 97°]", "S1": "1 Li at 2.39 Å, 2 Nd at 2.88 Å and 3 Ba (2 at 3.27 and 1 at 3.31 Å)", "S2": "2 Li at 2.45 Å (116° apart), 2 Nd at 2.82 and 2.85 Å and 2 Ba at 3.18 Å", "S3": "1 Li at 2.39 Å, 2 Nd at 2.82 Å and 2 Ba at 3.26 Å"}, "shortest_distances_of_other_pairs_Å": {"Li–Nd": 3.4, "Li–Ba": 3.67}, "lowest_mixture_of_other_formulas": [{"formula": "BaNd2S4", "space_group": "Pnma", "share_of_atoms": 0.583, "formation_energy_eV_per_atom": -2.452, "structure_is_from": "the Materials Project"}, {"formula": "Li2S", "space_group": "Fm-3m", "share_of_atoms": 0.25, "formation_energy_eV_per_atom": -1.511, "structure_is_from": "the Materials Project"}, {"formula": "BaS", "space_group": "Fm-3m", "share_of_atoms": 0.167, "formation_energy_eV_per_atom": -2.448, "structure_is_from": "the Materials Project"}], "energy_above_that_mixture_meV_per_atom": -15}, "notes_on_the_results": {"notes": ["DFT reaches this structure both by itself and after a learned potential has taken the relaxation's first steps. No distortion of lower symmetry was looked for, except any that an order of spins or orbitals brings, so the crystal may be unstable against one.", "Through its 4 S, Li shares edges with 3 Ba and 4 Nd, and corners with 2 Li (Li–S–Li 116°) and 3 Ba. Through its 7 S, Ba shares faces with 2 Ba, edges with 3 Li, 2 Ba and 4 Nd, and corners with 3 Li and 6 Nd. Through its 6 S, Nd shares edges with 4 Li, 4 Ba and 2 Nd, and corners with 6 Ba and 2 Nd (Nd–S–Nd 142°).", "The formation energy is relative to bcc Li, bcc Ba, double hcp Nd and orthorhombic S₈.", "No moments survive from a start with parallel spins.", "The band gap is direct, at Γ."], "on_the_method": {"known_error": "On compounds with a large volume per atom in our tests, it missed measured formation enthalpies by 0.06 eV per atom and volumes by 1.7% on average. Its competing phases and elements may have used any of our builds. Put on one zero, their energies agreed within 0.13 meV per atom in nine of ten, but about one magnetic run in fifty ended in another state."}}, "run_times": {"relaxation_and_ground_state": ["The learned potential PET-OMat, first guess at the structure, which DFT may not use (24 atoms): 10 s on 4 vCPUs (Intel Xeon).", "Our DFT code, r²SCAN+rVV10 single point, 3 runs (24 atoms): from 14 s to 25 s (both of those: 20 k-points, spin-polarised) on 16 vCPUs (Intel Xeon), summing to 58 s.", "Our DFT code, r²SCAN+rVV10 relaxation, 2 runs (24 atoms): 9 s (20 k-points, 7 steps) and 21 s (12 k-points, 6 steps) on 16 vCPUs.", "Our DFT code, r²SCAN+rVV10 single point with band energies (24 atoms, 20 k-points, bands at 36 k-points): 18 s on 16 vCPUs (Intel Xeon).", "Our DFT code, r²SCAN+rVV10 single point with band energies (24 atoms, 20 k-points, bands at 4 k-points): 29 s on 4 vCPUs (Intel Xeon).", "Together these used 31 vCPU-minutes."]}}